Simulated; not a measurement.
{"formula": "PbF2", "space_group": "Fm-3m", "property": "Seebeck coefficient against doping and temperature", "of": {"carriers": "holes"}, "method": {"name": "Boltzmann equation at a constant relaxation time, on HSE06's bands with spin–orbit coupling, as our own script fitted them to its levels and r²SCAN's", "program": "The DFT code and BoltzTraP2 26.3.1", "known_error": "In our only tests with gaps over 1 eV in r²SCAN, on three oxides and TiCoSb, whose gaps reach 2.2 eV, it fell short of all 14 measured coefficients, typically by a third."}, "notes": ["BoltzTraP2 interpolated the bands from 152 k-points that symmetry leaves distinct, and misses further points near the edges by about 1 meV.", "Each mass is that of one parabolic band with as many holes and the same conductivity or Seebeck coefficient.", "While one sign of carrier conducts, the coefficient depends on how the relaxation time changes with energy, and not on its length. The second set of values has scattering in proportion to the density of states, which in doped crystals missed measurements by more, nearly always falling short, and sometimes had the wrong sign.", "Doping only moves the Fermi level in the static crystal's bands, which is crude at 10²¹ per cm³. Phonon drag and polarons are left out, and whether the crystal can be so doped or so heated isn't calculated.", "The remaining notes are on the crystal's structure and ground state.", "Without spin–orbit coupling, the gap in r²SCAN of a halide of Tl or Pb is typically about 10% too narrow.", "With spin–orbit coupling a gap in r²SCAN is usually too narrow, so it needn't be nearer the real one than the gap without."], "caution": "Some of these results are doubtful; see the notes after them.", "values": {"net_doping_per_cm3": [1e+18, 1e+19, 1e+20, 1e+21], "seebeck_coefficient_microvolt_per_K": {"300 K": [848, 649, 451, 255], "600 K": [902, 704, 506, 307], "900 K": [922, 724, 526, 326]}, "seebeck_coefficient_with_scattering_by_density_of_states_microvolt_per_K": {"300 K": [820, 622, 425, 241], "600 K": [936, 738, 540, 345], "900 K": [977, 779, 581, 382]}, "conductivity_over_relaxation_time_1e18_per_ohm_m_s": {"300 K": [0.007, 0.07, 0.7, 7.0], "600 K": [0.007, 0.07, 0.7, 6.9], "900 K": [0.0069, 0.069, 0.69, 6.9]}, "fermi_level_below_the_valence_band_top_eV": {"300 K": [-0.19, -0.13, -0.07, -0.01], "600 K": [-0.43, -0.31, -0.19, -0.07], "900 K": [-0.68, -0.5, -0.32, -0.14]}, "conductivity_mass_in_electron_masses": {"300 K": [4.0, 4.0, 4.0, 4.0], "600 K": [4.1, 4.1, 4.1, 4.1], "900 K": [4.1, 4.1, 4.1, 4.1]}, "seebeck_mass_in_electron_masses": {"300 K": [16, 16, 16, 15], "600 K": [12, 12, 12, 12], "900 K": [9.2, 9.2, 9.2, 9.0]}, "highest_power_factor_over_relaxation_time_1e10_W_per_m_K2_s": {"300 K": 46, "600 K": 65, "900 K": 73}, "doping_at_that_power_factor_per_cm3": {"300 K": 1e+21, "600 K": 1e+21, "900 K": 1e+21}, "seebeck_coefficient_at_that_power_factor_microvolt_per_K": {"300 K": 255, "600 K": 307, "900 K": 326}, "gap_of_these_bands_eV": 5.34}, "structure": {"cell": {"a": 5.921}, "sites": [["Pb", "4a", 0, 0, 0], ["F", "8c", 0.25, 0.25, 0.25]], "relaxed_in": "r²SCAN", "starting_structure": "a measured one from the Crystallography Open Database"}, "ground_state": {"method": "r²SCAN", "program": "dft", "energy_above_hull_meV_per_atom": 0, "magnetic_order": "none"}, "notes_on_the_results": {"notes": ["The bands are r²SCAN's, corrected by a fit to HSE06's own levels at 58 k-points. Near the edges the fit misses a point that is left out of it by about 1 meV, on average.", "The bands have a gap of 5.34 eV, against a gap of 4.53 eV in r²SCAN with spin–orbit coupling.", "Within 0.3 eV of their top, the valence bands have maxima at W (6 valleys). Valleys with a barrier of under 15 meV between them count as one.", "The highest power factor is sought among the dopings of 10¹⁷ to 10²¹ per cm³ that give the coefficient the carriers' own sign, and leave the Fermi level within 0.5 eV of the gap. At 300, 600 and 900 K it is still rising at one of those limits."]}, "run_times": {"this_property": ["r²SCAN+SOC single point with band energies, 5 runs (3 atoms, 6×6×6 k-mesh): from 6 s (bands at 4 k-points) to 25 s (bands at 19 k-points) on 4 vCPUs (Intel Xeon), summing to 63 s.", "Gaussian-process model of a hybrid's correction to the bands, 3 runs: 1 s each on 4 vCPUs (AMD EPYC), summing to 3 s.", "HSE06+SOC single point with band energies, 2 runs (3 atoms, 5×5×5 k-mesh, light settings): 11 s (bands at 20 k-points) and 27 s (bands at 28 k-points) on 16 vCPUs.", "BoltzTraP2, band interpolation and Boltzmann transport (3 atoms, 2 bands, 152 irreducible k-points): 6 s on 4 vCPUs (AMD EPYC).", "BoltzTraP2, band interpolation and search for valleys (3 atoms, 2 bands, 152 irreducible k-points): 4 s on 4 vCPUs (AMD EPYC).", "Together these used 15 vCPU-minutes."]}}